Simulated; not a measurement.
{"formula": "KBa2AcF8", "space_group": "I-4m2", "property": "relaxed structure and formation energy", "method": {"name": "r²SCAN", "program": "dft", "known_error": "On oxides and halides in our tests, it missed measured formation enthalpies by 0.07 eV per atom and volumes by 1% on average."}, "notes": ["A learned potential took the relaxation's first steps, and DFT finished it. No distortion of lower symmetry was looked for, except any that an order of spins or orbitals brings, so the crystal may be unstable against one.", "The values with spin–orbit coupling rest on a further run, with no atom moved. All the others leave it out.", "The hull is built from a list of measured and predicted phases of these elements, in the same method. Most of those were relaxed by a learned potential and then loosely by DFT, which in a few left the potential's cell as it was.", "A label such as Ba1 counts that element's sites, in the structure's order.", "The formation energy is relative to bcc K, bcc Ba, fcc Ac and F₂ molecules.", "Our list of phases has no other structure of this formula, so none was compared.", "Actinium has no stable isotope, so this crystal is radioactive.", "The gap of a halide in r²SCAN is typically 25 to 35% too narrow, by our tests."], "values": {"formation_energy_eV_per_atom": -4.108, "energy_above_hull_meV_per_atom": 9, "cohesive_energy_eV_per_atom": 5.4, "band_gap_eV": 7.38, "gap_is_direct": false, "least_direct_gap_eV": 7.41, "density_g_per_cm3": 5.02, "volume_Å3_per_atom": 19.1, "magnetic_order": "none", "formation_energy_with_spin_orbit_eV_per_atom": -4.107, "band_gap_with_spin_orbit_eV": 7.28, "least_direct_gap_with_spin_orbit_eV": 7.34, "dimensions_of_bonding": 3, "is_polar": false, "nearest_neighbours_Å": {"Ac–F": 2.53, "Ba–F": 2.67, "K–F": 2.74}, "neighbours": {"K": "8 F at 2.74 Å [KF₈ cube]", "Ba1": "8 F at 2.67 Å [BaF₈ cube]", "Ba2": "8 F at 2.67 Å [BaF₈ cube]", "Ac": "8 F at 2.53 Å [AcF₈ cube]", "F": "1 Ac at 2.53 Å, 2 Ba at 2.67 Å and 1 K at 2.74 Å"}, "lowest_mixture_of_other_formulas": [{"formula": "BaF2", "space_group": "Fm-3m", "share_of_atoms": 0.5, "formation_energy_eV_per_atom": -4.183, "structure_is_from": "the Materials Project"}, {"formula": "KAcF4", "space_group": "Cm", "share_of_atoms": 0.5, "formation_energy_eV_per_atom": -4.051, "structure_is_by_analogy": true}], "energy_above_that_mixture_meV_per_atom": 9}, "structure": {"cell": {"a": 6.111, "c": 12.278}, "sites": [["K", "2a", 0, 0, 0], ["Ba", "2b", 0, 0, 0.5], ["Ba", "2c", 0, 0.5, 0.25], ["Ac", "2d", 0, 0.5, 0.75], ["F", "16j", 0.2348, 0.2555, 0.6324]], "relaxed_in": "r²SCAN", "before_relaxation": {"source": "a calculated one from the Alexandria database", "space_group": "I-4m2", "cell": {"a": 6.175, "c": 12.443}, "sites": [["K", "2a", 0, 0, 0], ["Ba", "2b", 0, 0, 0.5], ["Ba", "2c", 0, 0.5, 0.25], ["Ac", "2d", 0, 0.5, 0.75], ["F", "16j", 0.233, 0.2561, 0.6331]]}}, "notes_on_the_results": {"notes": ["Through its 8 F, each Ba shares edges with 4 Ba and 4 Ac. Through its 8 F, Ac shares edges with 8 Ba. That count leaves out K.", "No moments survive from a start with parallel spins.", "The band gap is indirect, from the zone-boundary point k = (0, 0, 1) to Γ. The least direct gap lies at Γ. Here k is in the reciprocal axes of the conventional cell."]}, "run_times": {"relaxation_and_ground_state": ["The learned potential PET-MAD, first guess at the structure, which DFT may not use (12 atoms): 14 s on 4 vCPUs (Intel Xeon).", "r²SCAN single point, 3 runs (12 atoms): from 13 s (32 k-points) to 38 s (36 k-points, spin-polarised) on 4 vCPUs (Intel Xeon), summing to 80 s.", "r²SCAN relaxation (12 atoms, 36 k-points, 5 steps): 56 s on 4 vCPUs (AMD EPYC).", "r²SCAN single point with band energies, 2 runs (12 atoms, 36 k-points): 27 s (bands at 26 k-points) and 43 s (bands at 49 k-points) on 4 vCPUs (Intel Xeon).", "r²SCAN+SOC single point with band energies (12 atoms, 32 k-points, bands at 9 k-points): 23 s on 16 vCPUs (Intel Xeon).", "Together these used 21 vCPU-minutes."]}}